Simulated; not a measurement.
{"formula": "Cu4CrS4", "space_group": "I-42m", "property": "relaxed structure and formation energy", "method": {"name": "r²SCAN", "program": "dft", "known_error": "On magnetic metals in our tests, it missed measured formation enthalpies by 0.08 eV per atom and volumes by 2% on average. Its competing phases and elements may have used any of our builds. Put on one zero, their energies agreed within 0.13 meV per atom in nine of ten, but about one magnetic run in fifty ended in another state."}, "notes": ["A learned potential took the relaxation's first steps, and DFT finished it. No distortion of lower symmetry was looked for, except any that an order of spins or orbitals brings, so the crystal may be unstable against one.", "The hull is built from a list of measured and predicted phases of these elements, in the same method. Most of those were relaxed by a learned potential and then loosely by DFT, which in a few left the potential's cell as it was.", "In our tests the cohesive energies of 22 transition metals missed by 0.4 eV per atom on average, and a compound carries its elements' errors in proportion.", "The states at the Fermi level are averaged over about 0.1 eV.", "A label such as Cu1 counts that element's sites, in the structure's order.", "The formation energy is relative to fcc Cu, antiferromagnetic bcc Cr and orthorhombic S₈.", "Our list of phases has no other structure of this formula, so none was compared.", "r²SCAN can give a metal moments that are too large, or that the real one lacks, and can choose the wrong order."], "values": {"formation_energy_eV_per_atom": -0.422, "energy_above_hull_meV_per_atom": 73, "cohesive_energy_eV_per_atom": 3.85, "band_gap_eV": 0.0, "states_at_fermi_level_per_eV_per_atom": 0.24, "unenhanced_sommerfeld_coefficient_mJ_per_K2_per_mol_of_atoms": 0.57, "density_g_per_cm3": 4.76, "volume_Å3_per_atom": 16.84, "magnetic_order": "ferromagnetic", "kind_of_order_is_decided_in_this_method": true, "net_moment_μB_per_formula_unit": 2.0, "dimensions_of_bonding": 3, "is_polar": false, "nearest_neighbours_Å": {"Cr–S": 2.24, "Cu–S": 2.3}, "neighbours": {"Cu1": "4 S at 2.31 Å and 2 Cr at 2.70 Å [CuS₄ tetrahedron, angles 105 to 112°]", "Cu2": "4 S (2 at 2.30 and 2 at 2.32 Å) and 1 Cr at 2.74 Å [CuS₄ tetrahedron, angles 104 to 120°]", "Cr": "4 S at 2.24 Å and 6 Cu (4 at 2.70 and 2 at 2.74 Å) [CrS₄ tetrahedron]", "S": "1 Cr at 2.24 Å and 4 Cu (1 at 2.30, 2 at 2.31 and 1 at 2.32 Å)"}, "shortest_distances_of_other_pairs_Å": {"Cu–Cu": 3.65}, "lowest_mixture_of_other_formulas": [{"formula": "Cu3S2", "space_group": "P-42_1m", "share_of_atoms": 0.556, "formation_energy_eV_per_atom": -0.267, "structure_is_by_analogy": true}, {"formula": "CuCr2S4", "space_group": "Fd-3m", "share_of_atoms": 0.389, "formation_energy_eV_per_atom": -0.89, "structure_is_from": "the Materials Project"}, {"formula": "Cu", "share_of_atoms": 0.056}], "energy_above_that_mixture_meV_per_atom": 73}, "structure": {"cell": {"a": 5.398, "c": 10.4}, "sites": [["Cu", "4c", 0, 0.5, 0], ["Cu", "4e", 0, 0, 0.2633], ["Cr", "2a", 0, 0, 0], ["S", "8i", 0.2391, 0.2391, 0.1254]], "relaxed_in": "r²SCAN", "before_relaxation": {"source": "a calculated one from the Alexandria database", "space_group": "I-42m", "cell": {"a": 5.386, "c": 10.6}, "sites": [["Cu", "4c", 0, 0.5, 0], ["Cu", "4e", 0, 0, 0.2582], ["Cr", "2a", 0, 0, 0], ["S", "8i", 0.241, 0.241, 0.1248]]}}, "notes_on_the_results": {"notes": ["Through its 4 S, Cu1 shares edges with 2 Cr, and corners with 12 Cu (Cu–S–Cu 105 to 112°). Through its 4 S, Cu2 shares an edge with 1 Cr, and corners with 12 Cu (Cu–S–Cu 105 to 112°) and 2 Cr. Through its 4 S, Cr shares edges with 6 Cu, and corners with 4 Cu.", "It has no gap, as the valence and conduction bands overlap, by at least 0.24 eV."]}, "run_times": {"relaxation_and_ground_state": ["The learned potential PET-OMat, first guess at the structure, which DFT may not use (9 atoms): 9 s on 4 vCPUs (AMD EPYC).", "r²SCAN single point, 10 runs: from 8 s (9 atoms, 200 k-points, light settings) to 37 s (9 atoms, 600 k-points, spin-polarised) on 4 vCPUs (AMD EPYC), summing to 2.8 min.", "r²SCAN single point, 6 runs (spin-polarised): from 16 s (18 atoms, 128 k-points, light settings) to 2.8 min (36 atoms, 256 k-points) on 16 vCPUs (AMD EPYC), summing to 6.1 min.", "r²SCAN relaxation, 3 runs (spin-polarised): from 15 s (9 atoms, 245 k-points, 6 steps) to 2.1 min (36 atoms, 80 k-points, 4 steps) on 16 vCPUs (AMD EPYC), summing to 2.8 min.", "r²SCAN single point with band energies, 5 runs (9 atoms, 1,024 k-points, spin-polarised): from 19 s (bands at 26 k-points) to 53 s (bands at 465 k-points) on 16 vCPUs (AMD EPYC), summing to 2.4 min.", "Together these used 3.2 vCPU-hours."]}}